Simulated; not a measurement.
{"formula": "Sc2Pd3Cu3", "space_group": "Pmmm", "property": "orbital make-up of the electronic states", "method": {"name": "r²SCAN, with Löwdin's projections of the states", "program": "our DFT code", "known_error": "In our tests on 61 crystals, our DFT code and VASP agreed within 0.05 eV on a centre and 1 point on a share nine times in ten, but another choice of orbitals often changes a share by 10 to 60% of itself, and typically moves a centre by 0.1 eV, or by 0.3 for an early metal's d and 0.7 for a metal's p."}, "notes": ["Our DFT code projects the states on free atoms' orbitals, made orthogonal by Löwdin's method, and our own script averages over energy, so counts and shares are approximate.", "A shell's centre is the mean energy of the middle 80% of its filled states, over all its element's atoms, and its marks are the means around their 10% and 90% points. Its count includes its share of the bonds, so a formally empty shell has one too.", "Energies are from the Fermi level, and states are counted down to −12 eV, or −17 for Sc 3d. A shell may have gaps between its marks, so its centre is a mean and needn't be a level. Weight in a distant band can pull a mark far out, and the centre too.", "Densities of states are of both spins, and are converged to about 5%, except beside narrow peaks and in dips. Those at the Fermi level are averaged over about 0.1 eV, so beside a steep edge they take in its tail.", "The d shell of Sc is wide enough to take in part of the neighbours' states, so its weight in the filled states and at the Fermi level can be too high."], "caution": "Some of these results are doubtful; see the notes after them.", "values": {"filled_shells": {"Sc 3d": {"electrons_per_atom": 1.8, "centre_eV": -3.44, "lower_mark_eV": -5.5, "upper_mark_eV": -0.8}, "Pd 4d": {"electrons_per_atom": 9.3, "centre_eV": -4.02, "lower_mark_eV": -5.4, "upper_mark_eV": -2.4}, "Cu 3d": {"electrons_per_atom": 9.7, "centre_eV": -3.47, "lower_mark_eV": -4.7, "upper_mark_eV": -2.5}}, "states_at_the_fermi_level_per_eV_per_atom": 0.56, "mean_states_per_eV_per_atom_in_ranges_from_the_fermi_level": {"−1.5 to 0 eV": 0.22, "−0.3 to 0 eV": 0.4, "0 to 0.3 eV": 0.78, "0 to 1.5 eV": 0.97}, "shares_at_the_fermi_level_percent": {"Sc 3d": 28, "Pd 4d": 12, "Cu 3d": 11, "the rest": 49}, "states_at_the_fermi_level_per_eV_per_atom_of_its_element": {"Sc 3d": 0.62, "Pd 4d": 0.19, "Cu 3d": 0.17}}, "structure": {"cell": {"a": 3.954, "b": 3.991, "c": 7.519}, "sites": [["Sc", "2q", 0, 0, 0.2475], ["Pd", "1b", 0.5, 0, 0], ["Pd", "1e", 0, 0.5, 0], ["Pd", "1g", 0, 0.5, 0.5], ["Cu", "1d", 0.5, 0, 0.5], ["Cu", "2t", 0.5, 0.5, 0.2558]], "relaxed_in": "r²SCAN", "starting_structure": "a calculated one from the Alexandria database"}, "ground_state": {"method": "r²SCAN", "program": "our DFT code", "energy_above_hull_meV_per_atom": 90, "magnetic_order": "none"}, "notes_on_the_results": {"notes": ["Within 1.5 eV of the Fermi level the density of states, per eV and atom and averaged over about 0.1 eV, is highest (1.63) at +1.10 eV. It stays above half of that from +0.88 to +1.48 eV. Within 1.5 eV of the Fermi level it is lowest (0.071) at −0.60 eV.", "The rest of the states lies in shells that aren't named, such as most elements' outer s, or in no orbital, as between the atoms. At the Fermi level it is so large that the named shells are a poor description. Most metals' empty p shells aren't projected on, so their neighbours' counts and shares take in part of that weight."]}, "run_times": {"this_property": ["Our DFT code, r²SCAN single point with density of states (8 atoms, 405 k-points, 2,601-point k-mesh for the density of states): 20 s on 16 vCPUs (AMD EPYC)."]}}